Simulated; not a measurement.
{"property": "adsorption energy", "adsorbate": "SiMe3(NMe2)", "adsorbate_name": "(dimethylamino)trimethylsilane", "adsorbate_formula": "C5H15NSi", "surface": "bare IrO₂(110)", "series": ["Adsorption of SiMe3(NMe2) on the bare (110) faces of rutile oxides, changing the metal"], "definition": "The energy of the slab with one adsorbate, less those of the relaxed clean slab and the free adsorbate, so that a negative one means binding. It has no zero-point, thermal or spin–orbit term.", "method": "Plane-wave PAW DFT, with a dipole correction and Gaussian smearing of 0.2 eV, extrapolated to none. r²SCAN+rVV10 relaxed the slabs at a cutoff of 570 eV with a shifted 2×2 mesh, and their energies are single points with a Γ-centred 3×3 mesh. rev-vdW-DF2 and vdW-DF2 each relaxed the lowest structure and its references again, with no search of its own (so a looser form may be lower in it) and with the slab scaled to its own lattice, at 510 eV (570 for vdW-DF2). The free adsorbate is in a box, at Γ with 0.01 eV of smearing, relaxed from a conformer that the learned potential OrbMol chose. The DFT code's cutoffs are the middle of a smooth edge, and its single points have its search for lower electronic states. The slab's runs have no spin.", "slab": "The slab was cut from the bulk crystal, with 3 trilayers. The lowest is held at the bulk's places. Its cell has 72 O and 36 Ir, and one adsorbate on one side, which is 0.83 per nm².", "search": "The learned potential PET-MAD with D3 and another learned potential proposed poses from 240 starts and 48 further moves. DFT took a few steps in 12 trials, and went on to relax 4. The search was for the whole molecule, and didn't look for its reactions, whose products may lie much lower. Starts were put in contact, so a barrier may lie between the gas and a structure here.", "known_errors": "Against 5 measured energies of small molecules on RuO₂, IrO₂ and TiN, r²SCAN+rVV10 failed our check. It missed them by 0.47 eV on average (41% of their mean), mostly binding too strongly. The other methods' errors in the energies were 31% in rev-vdW-DF2, 17% in vdW-DF2 and 36% in RPBE. None of those adsorbates had Si. Against the RPA on its own structures, on Cu, Ru, Mo and TiN, r²SCAN+rVV10 bound molecules more strongly by 0.42 eV on average (44%, in 38 cases), and atoms and radicals by 0.45 eV (12%, in 17). rev-vdW-DF2 did so by 21% and 13%. In 70 random cases, two searches that were at least as thorough as this one differed by over 0.05 eV in five (by up to 1.2 eV, or about 50%), and in a sixth only one of them found a minimum with the molecule whole. So a lower structure is missed in a few per cent or more. In 25 cases, 1.3 to 2 times the area moved the energy by 0.02 eV on average (1%), and 0.19 at most. On ten metallic faces two more held layers moved CO's and O's energies by 0.06 eV on average (2%), and by 0.13 at most.", "notes": ["This thin slab shears by about 0.2 Å across its rows, which a thick one may not."], "doubts": ["Some of these results are doubtful; see the notes after them."], "adsorption_energy_eV": {"r²SCAN+rVV10": -2.95, "rev-vdW-DF2": -2.53, "vdW-DF2": -1.97}, "agreement": "The 3 functionals agree on the sign. They span 0.98 eV, or 33% of r²SCAN+rVV10's value.", "lower_product_from_another_start": {"about": "So in r²SCAN+rVV10 the whole adsorbate is at best metastable. The barrier to this wasn't calculated and may be high, and other products may lie lower.", "binding": "It is split into C4H12NSi (bonded to the surface's Ir and O) and CH3 (bonded to the surface's Ir). Within the adsorbate 1 Si–C bond opened.", "energy_from_the_same_zero_eV": {"r²SCAN+rVV10": -5.7, "rev-vdW-DF2": -5.12, "vdW-DF2": -4.59}}, "log10_of_the_desorption_rate_per_s": {"about": "Only an estimate, which takes the binding energy for the barrier. Its prefactor of 1e16 per second is assumed, and could be off by two or three powers of ten. Each 0.1 eV of error in the energy is about another, and r²SCAN+rVV10 mostly binds too strongly, so the true rate is probably higher, and may lie outside the range. A reaction may come first.", "150 °C": {"r²SCAN+rVV10": -19, "range_over_the_functionals": [-19, -7]}, "300 °C": {"r²SCAN+rVV10": -10, "range_over_the_functionals": [-10, -1]}}, "in_r²SCAN+rVV10": {"geometry": {"about": "A bond here is a distance within 0.4 Å of the sum of two covalent radii, or 0.3 Å with H.", "binding": "Its N is bonded to 1 Ir of the surface; 1 of its H is bonded to 1 Ir of the surface; 1 of its C is bonded to 1 Ir of the surface.", "bonds_to_the_surface": {"adsorbate N (which had bonds to 2 C and 1 Si) to surface Ir (which had 5 O among its neighbours)": {"ang": [2.25], "bond_index_ICOBI": [0.43]}, "adsorbate H (which had bonds to 1 C) to surface Ir (which had 5 O among its neighbours)": {"ang": [1.85], "bond_index_ICOBI": [0.12]}, "adsorbate C (which had bonds to 3 H and 1 Si) to surface Ir (which had 5 O among its neighbours)": {"ang": [2.42], "bond_index_ICOBI": [0.2]}}, "height_of_its_lowest_N_over_the_outermost_O_ang": 1.17, "its_most_changed_bonds_free_and_adsorbed_ang": {"Si–N": [[1.735, 1.864]], "C–H": [[1.092, 1.143], [1.102, 1.091], [1.096, 1.087], [1.09, 1.083]], "C–N": [[1.449, 1.497], [1.449, 1.493]]}, "angles_free_and_adsorbed_deg": {"at its bonded N": [[111.6, 120.0, 120.1], [104.6, 105.6, 106.8]]}, "largest_move_in_the_slab_but_for_H_ang": {"O": 0.5}, "shortest_distance_to_its_periodic_images_ang": 6.2}, "parts_of_the_energy_eV": {"straining_the_slab": 0.39, "straining_the_adsorbate": 0.73, "between_its_periodic_images_without_the_slab": 0.0, "joining_the_two_in_those_shapes": -4.07}, "rVV10's_term_within_the_whole_eV": -0.79, "bader_charges_e": {"net_on_the_adsorbate's_atoms": 0.43, "at_its_closest_bonds_before_and_after": {"adsorbate N (which had bonds to 2 C and 1 Si)": [-1.51, -1.35], "adsorbate H (which had bonds to 1 C)": [-0.01, 0.04], "adsorbate C (which had bonds to 3 H and 1 Si)": [-0.73, -0.83], "surface Ir (which had 5 O among its neighbours)": [1.64, 1.69]}}, "dipole_of_the_free_adsorbate_debye": 0.21, "work_function_clean_and_covered_eV": [6.08, 4.59], "d_band_centre_of_the_clean_site_from_the_fermi_level_eV": {"Ir": -1.92}, "other_relaxed_structures": [{"binding": "2 of its H are each bonded to 1 Ir of the surface.", "closest_bonds": ["adsorbate H (which had bonds to 1 C) to surface Ir (which had 5 O among its neighbours), 1.79 Å", "adsorbate H (which had bonds to 1 C) to surface Ir (which had 5 O among its neighbours), 1.79 Å"], "energy_from_the_same_zero_eV": -2.17}], "structure": {"about": "In Å, from the slab's nearest atom, with z along the outward normal.", "cell_ang": [[11.395, 0.0, 0.0], [-4.374, 10.522, 0.0], [0.0, 0.0, 30.0]], "adsorbate": ["Si -1.15 1.40 3.32", "C -1.66 0.62 4.94", "H -2.17 -0.33 4.83", "H -0.74 0.45 5.50", "H -2.28 1.28 5.56", "C -0.20 0.06 2.42", "H 0.58 -0.38 3.05", "H 0.44 0.66 1.68", "H -0.85 -0.76 2.10", "C -0.10 2.87 3.74", "H 0.08 3.55 2.91", "H 0.87 2.49 4.08", "H -0.55 3.43 4.56", "C -3.77 0.99 2.88", "N -2.68 1.88 2.36", "C -3.06 3.25 2.81", "H -3.53 -0.05 2.69", "H -4.70 1.23 2.37", "H -3.90 1.17 3.94", "H -2.33 3.98 2.50", "H -3.17 3.25 3.90", "H -4.04 3.51 2.40"], "nearest_atoms_of_the_slab": ["Ir 0.00 0.00 0.00", "O -0.84 4.42 1.18", "O -4.47 -1.04 1.16", "Ir -2.63 1.76 0.12", "O -1.76 -2.65 1.20", "O -4.62 1.61 0.11", "O -0.65 1.90 0.01", "O 1.74 2.58 1.20", "O -2.00 -0.14 0.10", "O 2.01 0.11 -0.04", "O -3.27 3.64 0.01", "O -7.02 0.83 1.20", "Ir -5.24 3.50 -0.05", "O -3.49 6.12 1.20", "O 0.65 -1.89 0.07", "Ir -2.18 5.26 0.01", "Ir -5.70 -0.02 0.01", "Ir 0.46 3.50 0.01", "Ir -3.07 -1.78 0.02", "Ir 3.08 1.74 0.02", "Ir -0.43 -3.52 0.03", "O -5.89 5.38 0.01", "O 1.54 5.12 0.06", "Ir 2.64 -1.76 -0.09", "O 1.76 2.61 -1.20", "O -0.09 -0.15 -1.94"]}}, "as_the_other_functionals_relaxed_it": {"rev-vdW-DF2": {"lattice_longer_by_percent": 0.6, "binding": "1 of its H is bonded to 1 Ir of the surface; its N is bonded to 1 Ir of the surface; 1 of its C is bonded to 1 Ir of the surface.", "bond_from_its_H_to_Ir_ang": 1.86}, "vdW-DF2": {"lattice_longer_by_percent": 3.3, "binding": "1 of its H is bonded to 1 Ir of the surface; its N is bonded to 1 Ir of the surface.", "bond_from_its_H_to_Ir_ang": 1.98}}, "orbital_levels_from_the_vacuum_eV": {"about": "An empty level within 1.2 eV of the vacuum is left out.", "r²SCAN+rVV10": {"free_adsorbate": {"highest_filled": -4.97}}}, "notes_on_the_results": {"doubts": ["An atom of the slab more than 5 Å from the adsorbate moved by 0.5 Å, so the value may depend on the size of the cell."]}, "runs_below": "They are those on the slab with its adsorbate, and any that ran out of memory. The references' had like inputs, and are left out with their warnings. The first steps were stopped after six on purpose, which the DFT code can call a failure.", "run_times": ["relaxations with a learned potential, and not DFT (130 atoms): 61 s on one shared H100.", "search for poses with the learned potential PET-MAD-S 1.6.0 and D3 (130 atoms): 1,258 s on 16 vCPUs (Intel Xeon).", "r²SCAN+rVV10 first steps from several poses in the DFT code, 4 runs (130 atoms): 237 to 1,921 s each on 8 vCPUs (AMD EPYC, Intel Xeon).", "r²SCAN+rVV10 relaxation, 4 runs (130 atoms): 231 to 1,328 s each on 8 vCPUs (AMD EPYC, Intel Xeon).", "r²SCAN+rVV10 single point, 3 runs (130 atoms): 434 to 738 s each on 16 vCPUs (AMD EPYC, Intel Xeon).", "rev-vdW-DF2 relaxation, 2 runs (130 atoms): 234 to 373 s each on 8 vCPUs (AMD EPYC).", "rev-vdW-DF2 single point, 2 runs (130 atoms): 133 to 188 s each on 16 vCPUs (Intel Xeon).", "vdW-DF2 relaxation, 2 runs (130 atoms): 391 to 558 s each on 8 vCPUs (AMD EPYC, Intel Xeon).", "vdW-DF2 single point, 2 runs (130 atoms): 84 to 192 s each on 16 vCPUs (AMD EPYC, Intel Xeon)."]}